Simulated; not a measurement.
{"title": "Selective deposition: MoO₂Cl₂ [dichlorodioxomolybdenum] on a layer of the inhibitor Hacac [acetylacetone (enol)] on amorphous HfO₂ with 6.7 OH per nm²", "layer": {"each_molecule_binds_by": "Hacac + OH* → C₅H₇O₂* + H₂O", "molecules_in_the_full_cell": 4, "molecules_per_nm2": 3.3, "note": "The layer is taken as given here, whether or not it would form and last at a process's temperature."}, "notation": "A star marks what is bound to the surface, and an inhibitor's group is written as its formula in square brackets.", "series": [{"series": "Selective deposition: MoO₂Cl₂ [dichlorodioxomolybdenum] on a layer of Hacac [acetylacetone (enol)] on each surface", "what_changes": "the surface"}, {"series": "Selective deposition: each precursor on a layer of Hacac [acetylacetone (enol)] on amorphous HfO₂ with 6.7 OH per nm²", "what_changes": "the precursor"}, {"series": "Selective deposition: MoO₂Cl₂ [dichlorodioxomolybdenum] on a layer of each inhibitor on amorphous HfO₂ with 6.7 OH per nm²", "what_changes": "the inhibitor"}], "method": {"slab": "The slab was cut from a glass that the learned potential PET-MAD-S 1.6 quenched from the melt, and that r²SCAN+rVV10 relaxed to zero stress. Its lower part is held, and carries three split water molecules. That potential placed the water, and annealed the slab, and r²SCAN+rVV10 then chose among several forms. Learned potentials proposed the layer's packing. For this record DFT relaxed all but the 49 held atoms of the slab's 153 (Hf₂₈C₂₀H₃₈O₆₇), in a periodic cell of 11.05 by 10.82 Å at 92° (1.19 nm²) that is 32.5 Å high. Those atoms and that height are the full layer's.", "dft": "Plane-wave PAW DFT, with a cutoff of 540 eV (around which the plane waves fade out), the Γ point alone, Gaussian smearing of 0.01 eV and a dipole correction. Each gas is one molecule in a box, at the same cutoff. Structures were converged on r²SCAN+rVV10's own forces, to 0.05 eV/Å, or at worst 0.1, unless a doubt says otherwise, by our optimiser, in which a learned potential only chooses the next point. Each energy is then a single point with a search for lower electronic states, magnetic ones included. The values in HSE06-D3(BJ), optB88-vdW, rev-vdW-DF2 and ωB97M-V are such single points on r²SCAN+rVV10's structures, and not those methods' own minima or saddles.", "search": "The structures were proposed by the potential PET-MAD (PET-MAD-S 1.6, learned from r²SCAN without spin), with D3(BJ) added. For binding, the whole precursor was dropped on the layer from up to 32 starts, and the lowest were briefly annealed with the layer. A reaction's own start counts as bound too, unless the potential's way in to it has a hump that would hinder it. A lower start behind such a hump is noted, or listed as a reaction if it binds by over 1.8 eV. Each search's energies count from the lowest, in DFT, of a few forms of the layer alone, among them any lower one that it had itself made. These reactions were searched, unless a note says otherwise: the sort that is fastest on the clean face and up to two others, at the roomiest places that the layer leaves, and the likeliest of a few sorts of attack on the inhibitor. For each, the precursor was lowered into the layer from up to 32 starts, held with its bonds half made, and annealed. The lowest structures were climbed to saddles, or scanned along those bonds. Where the top was low, the precursor was also drawn back out by stages, to look for a higher point on its way in. DFT then converged the best path's top and its products, but didn't follow the path between them. A saddle has a negative curvature in DFT along the reacting bonds, and may have soft unstable motions besides. Where none was reached, the top is a structure that springs held, without the springs' energy, which can lie above or below the true saddle. Where the way in has a top too, the values are for the one whose free energy at 500 K is estimated to be higher, and each rate takes whichever is higher by its own method and temperature. One search or more was repeated with springs that keep the face's reacting atoms or the attacked inhibitor in place, as its first path had strayed. That can also bar a real path, such as one that pulls an atom out of the face. A second learned potential also annealed some of the best structures, and its structure is used where DFT found that clearly lower. A lower pose or path, or another reaction altogether, may exist.", "states": "All of these are r²SCAN+rVV10's, unless a key names another method. An atom's number is its place in the cell, and a bonded neighbour is any atom within about 1.3 times the sum of the covalent radii, which at a saddle can be a mere contact. Energies count from the surface before the step, with any arriving gas far away. A slab's gap and edges are those of the whole thin slab at its k-points, surface states and underside included, so they aren't the material's own. The dipole is the whole cell's, and is positive where its positive end is on top. The room above a site is the mean distance to the inhibitors' nearest heavy atom from points 1.5, 3 and 4.5 Å above it, each counted up to 6 Å. Positions are those of the precursor and the atoms that hold it, with the vacuum along +z.", "rates": "Rates are by transition-state theory, from each named method's energies on r²SCAN+rVV10's structures, with a value for each temperature. The spread is the range of the methods' logarithms. rev-vdW-DF2 and optB88-vdW are close kin, so their agreement shows little. Gases are ideal, with their translation, rigid rotation, symmetry number and spin. Vibrations from the clean face are r²SCAN+rVV10's harmonic ones for the same sort of state without the inhibitor, so they leave out any entropy that crowding takes. Estimated vibrations come from a rule of ours, which turns a gas's rigid motions into soft vibrations and is fitted to calculated ones, so their prefactors are only typical ones. On 919 calculated states, most of them outside that fit, it misses the free energy's thermal part by 12% on average (about 13-fold in a rate at 280 °C), and by far more with bulky ligands, so it's shifted to match a like calculated state where there is one. Every site is taken to cover 0.2 nm², to match the calculated one, to ignore its neighbours and to trap each molecule that strikes it while it's empty. Desorption follows from that by detailed balance. “At once” marks a constant over kT/h, about 10¹³ s⁻¹, where this theory fails and no spread is given. A reaction's rate is how fast an unreacted site is converted for good, if that were its only reaction. A product can fall back until its by-product leaves, or until a further step uses it up, which is assumed to take a second. Only the time that a site spends unreacted is counted, so a rate can exceed that step's. The rate includes the wait for a molecule, so it can't exceed the collisions, and methods that all reach that limit may still differ on the barrier. Tunnelling, other conformers and a weakly bound molecule's free gliding are left out, so the spread isn't the whole error. These are single steps on an ideal face, and not rates of growth."}, "known_errors": ["This method's transition states missed our check against measurements: r²SCAN+rVV10 put 18 of 19, mostly of small molecules on silicon and metals, lower against the gas than experiments do, and was off by 0.38 eV on average (76% of their mean size, or 3.7 decades in a rate at 250 °C), and rev-vdW-DF2 by 0.30 eV (59%). A second check judged r²SCAN+rVV10's mean errors by pass marks that we fixed beforehand. Its measurements are mostly of small molecules, and its desorptions mostly of weakly bound ones, near 200 K. The 55 free-energy barriers to desorption from metals were 22% off, mostly too high, which passes, but is no better than guessing one value for all (rev-vdW-DF2 was 30% off, mostly too low, and misses). Without Au and Ag r²SCAN+rVV10's error is 32%, which would miss. The 31 on bare oxides and graphite were 18% off, which passes (rev-vdW-DF2 was 29% off, and misses). The 20 prefactors of desorption were 1.5 decades off, mostly too high, which only just passes, but is no better than guessing one value for all. The 16 free-energy barriers to a first reaction on metals were 26% off, mostly too low, which misses (rev-vdW-DF2 was 26% off, mostly too low, and misses). The 14 free-energy barriers to a layer's decomposition on metals were 51% off, mostly too high, which misses, and is no better than guessing one value for all (rev-vdW-DF2 was 50% off, and misses). The worst was four times too high, in a perfect layer that left its fragments no free site, and 3 more layers gave no value. The 10 chances that a precursor reacts at a collision were 4.2 decades off, too high in 8, which misses, and is no better than guessing one value for all (rev-vdW-DF2 was 4.0 decades off, too high in 8, and misses). About half of those references are our estimates from the dose that saturates a face, whereas the calculation is for its best site. The 12 chances that H₂ or CH₄ reacts at a collision with a metal were 1.6 decades off, too high in 12, which passes (rev-vdW-DF2 was 1.0 decades off, too high in 10, and passes). The 43 full layers' densities were 27% off, which misses. On metals the outcome was right for 42 of 43 molecules that react on heating, and 18 of 27 that leave whole, which misses. Another 5 of its slowest cases hadn't ended. No rate was checked for a precursor of Mo, Ru or Hf, on a native oxide, or for any precursor on a layer.", "The layer is one packing in a small periodic cell, on an ideal slab, and a missing molecule repeats in every cell. A real layer has a range of gaps, and boundaries and dirt, and can spread aside to make room. A co-reactant can also change it, as by hydrolysing a silane's remaining ligands. So these numbers don't say whether a real film grows. No barrier in a layer has been checked against a measurement.", "Forty cases on layers were searched again, from another seed and with twice the effort. In r²SCAN+rVV10, 76 bound states moved by 0.06 eV on average (5% of the binding), and three were lower by 0.2 to 0.9 eV. 126 reactions' tops moved by 0.15 eV (13% of their mean distance from the gas's level): 12 were lower by 0.2 to 1.3 eV, and 14 higher by 0.2 to 1.0. So the fastest rate at 250 °C moved over a hundredfold on 17 of 75 faces. Both searches share their potentials and their rules for sites, and can miss the same path.", "Outside the rates, energies are electronic ones, extrapolated to no smearing, with no zero-point, thermal or entropy terms and no spin–orbit coupling. They hold for this slab and coverage, and the slab's size wasn't varied for this case.", "These are calculated steps on ideal slabs, and no forecast of whether or where a film grows, even where the methods agree. A rule that we built on such steps called 22 of 50 published cases of selective deposition rightly (44%), where always saying “no selectivity” gets 25."], "doubts": ["This is one patch of 1.2 nm² of one glass, whose sites differ from each other and from other patches'."], "on_the_full_layer": {"doubts": ["Some of these results are doubtful; see the notes after them."], "the_layer_alone": {"room_above_the_roomiest_site_Å": 3.3, "gap_eV": {"r²SCAN+rVV10": 2.52, "HSE06-D3(BJ)": 3.54}, "band_edges_from_the_vacuum_eV": {"r²SCAN+rVV10": {"highest_filled": -4.26, "lowest_empty": -1.74}, "HSE06-D3(BJ)": {"highest_filled": -4.87, "lowest_empty": -1.33}}, "dipole_e_Å": 1.54}, "binding": {"value": {"quantity": "adsorption energy of the whole precursor, which is negative where it binds", "eV": {"r²SCAN+rVV10": -0.67, "HSE06-D3(BJ)": -0.79, "optB88-vdW": -0.77, "rev-vdW-DF2": -0.56}, "agreement": "The slab's 4 methods with dispersion agree on the sign, and span 0.23 eV, or 34% of r²SCAN+rVV10's value."}, "held_by": "hydrogen bonding of its O to the face's H", "shortest_distances_Å": {"its O to the face's H": 2.02}, "height_of_its_Mo_above_the_undisturbed_layer's_highest_heavy_atom_Å": 0.6, "bader_charge_of_the_bound_molecule_e": -0.07}, "reactions": [{"sort": "exchange of its Cl with the face's O–H", "equation": "O–H* + MoO₂Cl₂ → O–MoO₂Cl* + HCl"}, {"sort": "scission of its Mo–Cl bond", "equation": "MoO₂Cl₂ → MoO₂Cl* + Cl*"}, {"sort": "an attack at the O that anchors the inhibitor, with a ligand going to the face's Hf", "equation": "[C₅H₇O₂]* + MoO₂Cl₂ → Cl* + [C₅H₇O₂]MoO₂Cl*", "outcome": "Its products didn't keep their bonds as DFT relaxed them."}], "not_searched": ["The clean face's reaction O–H* + MoO₂Cl₂ → O–MoOCl₂(OH)* wasn't searched here."], "rates": {"celsius": [250, 400, 550], "gas_pressure_Pa": 10, "log10_collisions_with_a_site_per_second": [4.2, 4.2, 4.1], "the_whole_molecule": {"vibrations": "estimated", "entropy_of_adsorption_J_per_mol_K_at_400_C_and_1_bar": -163, "desorption": {"log10_prefactor_per_second_at_400_C": 16.4, "arrhenius_activation_energy_eV_at_400_C": {"r²SCAN+rVV10": 0.52, "optB88-vdW": 0.63, "HSE06-D3(BJ)": 0.64}, "log10_rate_constant_per_second": {"r²SCAN+rVV10": [11.4, 12.5, 13.2], "rev-vdW-DF2": [12.4, "at once", "at once"], "optB88-vdW": [10.3, 11.7, 12.6], "HSE06-D3(BJ)": [10.2, 11.6, 12.5], "spread": [2.2, null, null]}}, "log10_share_of_sites_taken_if_it_did_not_react": {"r²SCAN+rVV10": [-7.2, -8.4, -9.1], "rev-vdW-DF2": [-8.2, -9.2, -9.8], "optB88-vdW": [-6.1, -7.6, -8.5], "HSE06-D3(BJ)": [-6.0, -7.5, -8.4], "spread": [2.2, 1.7, 1.4]}}, "reactions": [{"equation": "O–H* + MoO₂Cl₂ → O–MoO₂Cl* + HCl"}, {"equation": "MoO₂Cl₂ → MoO₂Cl* + Cl*"}]}, "notes_on_the_results": {"doubts": ["D3's coefficients for Mo switch near these structures, by a step of about 0.13 eV for each such atom, so HSE06-D3(BJ)'s values are less sure."]}}, "on_the_layer_with_one_molecule_missing": {"the_layer_alone": {"room_above_the_roomiest_site_Å": 3.4, "gap_eV": {"r²SCAN+rVV10": 2.68, "HSE06-D3(BJ)": 3.71}, "band_edges_from_the_vacuum_eV": {"r²SCAN+rVV10": {"highest_filled": -4.54, "lowest_empty": -1.86}, "HSE06-D3(BJ)": {"highest_filled": -5.17, "lowest_empty": -1.46}}, "dipole_e_Å": 1.35}, "binding": {"value": {"quantity": "adsorption energy of the whole precursor, which is negative where it binds", "eV": {"r²SCAN+rVV10": -1.27, "HSE06-D3(BJ)": -1.42, "optB88-vdW": -1.26, "rev-vdW-DF2": -0.94, "ωB97M-V": -1.33}, "agreement": "The slab's 5 methods with dispersion agree on the sign, and span 0.48 eV, or 38% of r²SCAN+rVV10's value."}, "held_by": "bonding of its Mo to an inhibitor's O, bonding of its O to the face's Hf and bonding of its Cl to the face's Hf", "shortest_distances_Å": {"its Cl to the face's Hf": 3.08, "its O to the face's Hf": 2.44, "its Mo to an inhibitor's O": 2.06}, "height_of_its_Mo_above_the_undisturbed_layer's_highest_heavy_atom_Å": -2.4, "bader_charge_of_the_bound_molecule_e": -0.22, "changes_among_the_surface's_own_bonds": "Hf71–O120 parted"}, "reactions": [{"sort": "exchange of its Cl with the face's O–H", "equation": "O–H* + MoO₂Cl₂ → O–MoO₂Cl* + HCl"}, {"sort": "scission of its Mo–Cl bond", "equation": "MoO₂Cl₂ → MoO₂Cl* + Cl*"}, {"sort": "an attack at the O that anchors the inhibitor, with a ligand going to the face's Hf", "equation": "[C₅H₇O₂]* + MoO₂Cl₂ → Cl* + [C₅H₇O₂]MoO₂Cl*", "outcome": "Its products didn't keep their bonds as DFT relaxed them."}], "not_searched": ["The clean face's reaction O–H* + MoO₂Cl₂ → O–MoOCl₂(OH)* wasn't searched here."], "rates": {"celsius": [250, 400, 550], "gas_pressure_Pa": 10, "log10_collisions_with_a_site_per_second": [4.2, 4.2, 4.1], "the_whole_molecule": {"vibrations": "estimated", "entropy_of_adsorption_J_per_mol_K_at_400_C_and_1_bar": -209, "desorption": {"log10_prefactor_per_second_at_400_C": 18.8, "arrhenius_activation_energy_eV_at_400_C": {"r²SCAN+rVV10": 1.26, "rev-vdW-DF2": 0.93, "optB88-vdW": 1.25, "HSE06-D3(BJ)": 1.41, "ωB97M-V": 1.32}, "log10_rate_constant_per_second": {"r²SCAN+rVV10": [6.7, 9.4, 11.1], "rev-vdW-DF2": [9.9, 11.9, 13.2], "optB88-vdW": [6.8, 9.5, 11.2], "HSE06-D3(BJ)": [5.2, 8.3, 10.2], "ωB97M-V": [6.1, 9.0, 10.8], "spread": [4.7, 3.6, 3.0]}}, "log10_share_of_sites_taken_if_it_did_not_react": {"r²SCAN+rVV10": [-2.5, -5.3, -7.0], "rev-vdW-DF2": [-5.7, -7.7, -9.0], "optB88-vdW": [-2.6, -5.3, -7.1], "HSE06-D3(BJ)": [-1.0, -4.1, -6.1], "ωB97M-V": [-1.9, -4.8, -6.6], "spread": [4.7, 3.6, 2.9]}}, "reactions": [{"equation": "O–H* + MoO₂Cl₂ → O–MoO₂Cl* + HCl"}, {"equation": "MoO₂Cl₂ → MoO₂Cl* + Cl*"}]}}, "run_times": ["annealing of the layer with the learned potential PET-MAD and D3(BJ), 2 runs (141 to 153 atoms): 631 to 710 s each on 16 vCPUs (AMD EPYC).", "search for the precursor's poses on the layer with the learned potential PET-MAD and D3(BJ), 2 runs (146 to 158 atoms): 1,174 to 1,391 s each on 16 vCPUs (AMD EPYC).", "search for the precursor's reaction in the layer with the learned potential PET-MAD and D3(BJ), 7 runs (146 to 158 atoms): 3,249 to 6,183 s each on 16 vCPUs (AMD EPYC).", "r²SCAN+rVV10 relaxation of a molecule in the DFT code, with the learned potential PET-MAD choosing the steps, 2 runs (2 to 5 atoms): 15 to 22 s each on 8 vCPUs (AMD EPYC).", "r²SCAN+rVV10 single point of a molecule in the DFT code, with a search for lower electronic states, 2 runs (2 to 5 atoms): 16 to 33 s each on 8 vCPUs (AMD EPYC).", "r²SCAN+rVV10 relaxation, with the learned potential PET-MAD choosing the steps, 20 runs (141 to 158 atoms): 39 to 643 s each on 16 vCPUs (AMD EPYC, Intel Xeon).", "anneals by molecular dynamics, and relaxations with a learned potential, and not DFT, 10 runs (146 to 158 atoms): 153 to 229 s each on one shared H100.", "r²SCAN+rVV10 single point, with a search for lower electronic states, 17 runs (141 to 158 atoms): 147 to 389 s each on 16 vCPUs (AMD EPYC, Intel Xeon).", "r²SCAN+rVV10 search for a saddle in the DFT code, with the learned potential PET-MAD choosing the steps, 6 runs (146 to 158 atoms): 373 to 825 s each on 16 vCPUs (AMD EPYC, Intel Xeon).", "r²SCAN+rVV10 held relaxation, with the learned potential PET-MAD choosing the steps, 3 runs (146 to 158 atoms): 69 to 139 s each on 16 vCPUs (AMD EPYC, Intel Xeon).", "rev-vdW-DF2 single point, with a search for lower electronic states, 2 runs (141 to 153 atoms): 83 to 91 s each on 16 vCPUs (AMD EPYC).", "optB88-vdW single point, with a search for lower electronic states, 2 runs (141 to 153 atoms): 87 to 88 s each on 16 vCPUs (AMD EPYC).", "HSE06-D3(BJ) single point, with a search for lower electronic states, 2 runs (141 to 153 atoms): 24 to 25 s each on one H200.", "rev-vdW-DF2 single point of a molecule in the DFT code, with a search for lower electronic states, 2 runs (2 to 5 atoms): 15 to 16 s each on 8 vCPUs (AMD EPYC).", "optB88-vdW single point of a molecule in the DFT code, with a search for lower electronic states, 2 runs (2 to 5 atoms): 11 to 15 s each on 8 vCPUs (AMD EPYC).", "HSE06-D3(BJ) single point of a molecule in the DFT code, with a search for lower electronic states, 2 runs (2 to 5 atoms): 14 to 23 s each on 8 vCPUs (AMD EPYC).", "rev-vdW-DF2 single points on 9 structures in the DFT code, with a search for lower electronic states (158 atoms): 1,830 s on 16 vCPUs (AMD EPYC).", "optB88-vdW single points on 9 structures in the DFT code, with a search for lower electronic states (158 atoms): 1,485 s on 16 vCPUs (AMD EPYC).", "HSE06-D3(BJ) single points on 9 structures in the DFT code, with a search for lower electronic states (158 atoms): 180 s on one H200.", "ωB97M-V single point, with a search for lower electronic states (141 atoms): 43 s on one H200.", "ωB97M-V single point of a molecule in the DFT code, with a search for lower electronic states, 2 runs (2 to 5 atoms): 35 to 38 s each on 8 vCPUs (AMD EPYC).", "rev-vdW-DF2 single points on 6 structures in the DFT code, with a search for lower electronic states (146 atoms): 481 s on 16 vCPUs (AMD EPYC).", "optB88-vdW single points on 6 structures in the DFT code, with a search for lower electronic states (146 atoms): 622 s on 16 vCPUs (AMD EPYC).", "HSE06-D3(BJ) single points on 6 structures in the DFT code, with a search for lower electronic states (146 atoms): 150 s on one H200.", "ωB97M-V single points on 6 structures in the DFT code, with a search for lower electronic states (146 atoms): 293 s on one H200."]}